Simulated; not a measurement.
{"formula": "YScAg4", "space_group": "Cmmm", "property": "electric field gradients and quadrupole couplings", "method": {"name": "r²SCAN", "program": "dft", "known_error": "In our tests on 74 crystals, 83 quadrupole couplings of various elements lay typically 10% from the measured ones, and within 25% four times in five, though small ones can be far off."}, "notes": ["The gradients are for atoms at rest. Vzz is the tensor's principal value of largest size. A coupling is the size of eQVzz/h, for the isotope's tabulated quadrupole moment Q (Stone, IAEA, INDC(NDS)-0833, 2021). A site's number counts its element's sites in the structure's order."], "caution": "Some of these results are doubtful; see the notes after them.", "structure": {"cell": {"a": 5.138, "b": 9.079, "c": 5.123}, "sites": [["Y", "2a", 0, 0, 0], ["Sc", "2c", 0.5, 0, 0.5], ["Ag", "4i", 0, 0.3339, 0], ["Ag", "4j", 0, 0.1732, 0.5]], "relaxed_in": "r²SCAN", "starting_structure": "a calculated one from the Alexandria database"}, "values": {"sites": {"Y": {"Vzz_1e21_V_per_m2": 2.05, "asymmetry": 0.02}, "Sc": {"Vzz_1e21_V_per_m2": -0.24, "asymmetry": 0.84, "Vzz_axis": "along c", "isotope": "45Sc", "quadrupole_coupling_size_MHz": 1.26, "highest_NQR_line_MHz": 0.25}, "Ag1": {"Vzz_1e21_V_per_m2": 3.88, "asymmetry": 0.79}, "Ag2": {"Vzz_1e21_V_per_m2": 3.38, "asymmetry": 0.75}}}, "ground_state": {"method": "r²SCAN", "program": "dft", "energy_above_hull_meV_per_atom": 13, "magnetic_order": "none"}, "notes_on_the_results": {"notes": ["At Y, Ag1 and Ag2, a coarser mesh of k-points may change the gradient by up to a quarter, or by 0.04 × 10²¹ V/m² where it is small.", "Where the asymmetry is near 1, Vzz's sign and axis say little."]}, "run_times": {"this_property": ["r²SCAN single point with electric field gradients (6 atoms, 3,456 k-points): 22 s on 16 vCPUs (Intel Xeon).", "r²SCAN single point with electric field gradients (6 atoms, 1,600 k-points): 71 s on 4 vCPUs (Intel Xeon).", "Together these used 11 vCPU-minutes."]}}